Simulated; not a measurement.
{"formula": "Mn3Fe2Si3", "space_group": "P6_3/mcm", "property": "surface energy and work function", "of": {"face": "(1 0 -1 1)", "termination": "Mn, with FeSi at 0.55 Å beneath it as cut"}, "method": {"name": "r²SCAN on a slab", "program": "dft", "known_error": "In our r²SCAN tests on four faces of Fe and Ni, work functions were 0.25 to 1.0 eV too low, and Fe's mean surface energy matched measurement; other magnets' are untested."}, "notes": ["The slab was started in the crystal's magnetic order, and no other was tried at the face.", "The surface stress is rough: in our test on one face of a metal, it went from 0.8 to 1.9 N/m with the mesh and the thickness.", "The moments are sizes, for each element's outermost atoms, however deep those lie. Each is within a sphere whose radius is about 0.4 of its atom's shortest bond, so a change in that bond at the face changes the value by that alone.", "The cut parts a slightly buckled plane of atoms, and a face that ends in the whole plane can have very different values.", "The slab is bare and stoichiometric. A learned potential (PET-OMat) chose its cut and starting positions, from which r²SCAN relaxed it. A reconstruction may have been missed, and no other thickness was tried.", "The remaining notes are on the crystal's structure and ground state.", "r²SCAN can give a metal moments that are too large, or that the real one lacks, and can choose the wrong order.", "r²SCAN's large moments on Mn made several metals' volumes over 5% too large in our tests."], "structure": {"cell": {"a": 6.919, "c": 4.702}, "sites": [["Mn", "6g", 0.2384, 0, 0.25], ["Fe", "4d", "1/3", "2/3", 0], ["Si", "6g", 0.5978, 0, 0.25]], "relaxed_in": "r²SCAN", "starting_structure": "a calculated one from the Open Quantum Materials Database", "slab": {"atoms": 48, "thickness_A": 11.1, "surface_cell": {"a": 6.92, "b": 8.37, "gamma": 65.6}}}, "values": {"surface_energy_J_per_m2": 2.09, "work_function_eV": 4.24, "tensile_surface_stress_averaged_over_directions_N_per_m": 2.0, "outer_atoms_move_out_from_slab_middle_A": {"Mn": -0.19}, "moment_within_spheres_of_topmost_atoms_μB": {"Mn": 3.83, "Fe": 2.48}, "their_moment_within_spheres_in_the_crystal_μB": {"Mn": 3.2, "Fe": 1.89}}, "ground_state": {"method": "r²SCAN", "program": "dft", "energy_above_hull_meV_per_atom": 0, "magnetic_order": "ferromagnetic"}, "notes_on_the_results": {"notes": ["The cut breaks 22.8 Mn–Si (2.42 to 2.61 Å), 19.0 Mn–Fe (2.94 Å), 11.4 Fe–Si (2.41 Å), 11.4 Mn–Mn (2.87 Å) and 3.8 Fe–Fe (2.35 Å) bonds per nm², for the two new faces together.", "Another cut of this face gives 1.98 J/m²."]}, "run_times": {"this_property": ["The learned potential PET-OMat, first guess at the structure, which DFT may not use (16 atoms): 8 s on 4 vCPUs (AMD EPYC).", "The learned potential PET-OMat, screening and relaxations of candidate slabs, 3 runs (at most 96 atoms): from 52 s (1 face) to 2.4 min (11 faces) on 16 vCPUs, summing to 4.3 min.", "r²SCAN relaxation in a fixed cell, 5 runs (spin-polarised, cell with vacuum): from 56 s (32 atoms, 48 k-points, 4 steps) to 3.2 min (48 atoms, 30 k-points, 5 steps) on 16 vCPUs (AMD EPYC), summing to 10 min.", "r²SCAN single point, 8 runs (spin-polarised): from 22 s (16 atoms, 896 k-points) to 3.0 min (48 atoms, 56 k-points, cell with vacuum) on 16 vCPUs (AMD EPYC), summing to 13 min.", "Together these used 7.2 vCPU-hours.", "These runs were for 5 cuts of its faces together."]}}